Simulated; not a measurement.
{"formula": "PaHCl6", "space_group": "P-1", "property": "electric field gradients and quadrupole couplings", "method": {"name": "r²SCAN+rVV10", "program": "dft", "known_error": "In our tests on 74 crystals, 83 quadrupole couplings of various elements lay typically 10% from the measured ones, and within 25% four times in five, though small ones can be far off."}, "notes": ["The gradients are for atoms at rest. Vzz is the tensor's principal value of largest size. A coupling is the size of eQVzz/h, for the isotope's tabulated quadrupole moment Q (Stone, IAEA, INDC(NDS)-0833, 2021). A site's number counts its element's sites in the structure's order. The gradients are calculated with harder PAW data than usual, which can change the gradients at elements other than Pa by about a tenth.", "Spin–orbit coupling is left out, which can move the gradients at and beside Pa. In our tests it moved some heavy elements' by next to nothing, and Bi's in Bi₂Se₃ by over half.", "Our tests had no ²H.", "The remaining notes are on the crystal's structure and ground state.", "Few compounds of Pa have been made, so a missing competing phase is likelier than usual.", "Where empty 5f levels set the gap, that in r²SCAN+rVV10 can be far narrower than a hybrid functional's, and we haven't tested it against measurement.", "With spin–orbit coupling a gap in r²SCAN+rVV10 is usually too narrow, so it needn't be nearer the real one than the gap without."], "structure": {"cell": {"a": 6.501, "b": 6.933, "c": 6.396, "alpha": 63.89, "beta": 59.55, "gamma": 61.17}, "sites": [["Pa", "1a", 0, 0, 0], ["H", "1c", 0, 0.5, 0], ["Cl", "2i", 0.0933, 0.7564, 0.389], ["Cl", "2i", 0.2217, 0.2822, 0.9241], ["Cl", "2i", 0.4129, 0.7584, 0.7505]], "relaxed_in": "r²SCAN+rVV10", "starting_structure": "a calculated one from the Alexandria database"}, "values": {"sites": {"Pa": {"Vzz_1e21_V_per_m2": 30.0, "asymmetry": 0.09, "Vzz_axis": "towards a neighbouring Cl"}, "H": {"Vzz_1e21_V_per_m2": 0.54, "asymmetry": 0.16, "isotope": "2H", "quadrupole_coupling_size_MHz": 0.038, "highest_NQR_line_MHz": 0.03}, "Cl1": {"Vzz_1e21_V_per_m2": 3.63, "asymmetry": 0.74, "isotope": "35Cl", "quadrupole_coupling_size_MHz": 7.16, "highest_NQR_line_MHz": 3.9}, "Cl2": {"Vzz_1e21_V_per_m2": 12.9, "asymmetry": 0.67, "isotope": "35Cl", "quadrupole_coupling_size_MHz": 25.5, "highest_NQR_line_MHz": 13.7}, "Cl3": {"Vzz_1e21_V_per_m2": -3.57, "asymmetry": 0.68, "isotope": "35Cl", "quadrupole_coupling_size_MHz": 7.05, "highest_NQR_line_MHz": 3.79}}}, "ground_state": {"method": "r²SCAN+rVV10", "program": "dft", "energy_above_hull_meV_per_atom": 29, "magnetic_order": "none"}, "run_times": {"this_property": ["r²SCAN+rVV10 single point with electric field gradients (8 atoms, 210 k-points, 800 eV cutoff): 56 s on 16 vCPUs (Intel Xeon)."]}}